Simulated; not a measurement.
{"film": "amorphous Ga–Zn oxide (Ga:Zn = 1:1)", "defect": "one added H", "method": "Plane-wave PAW DFT in VASP 6.6.1, with the potentials In_d, Ga_d_GW, Zn, O and H, at 450 eV, in a periodic amorphous cell of about 72 metal atoms, made self-consistent at the one k-point (¼, ¼, ¼). Each run begins with a rough one in PBEsol, which in a charged cell gives a BRMIX warning, as it starts from neutral atoms. Every run is a single point at a structure that r²SCAN relaxed in our DFT code, in a cell that a learned potential had quenched. A defect's structure is a minimum from a search about one site. It needn't be the lowest there, nor its charge the stable one. The cell has one defect for about 100 O, and a uniform background cancels any charge. Its O are matched to the perfect film's by the least movement, which also names any vacant site, and a distance from the defect is from the nearest of that site and its H. r²SCAN and LAK are meta-GGAs, and HSE06 is a screened hybrid. A shift is a core electron's binding energy, as XPS sees it, less its element's mean in the perfect cell. An initial-state shift has no hole, and is that of the depth of r²SCAN's 1s level, for the metals too. A shift with the hole comes from the cost in total energy of taking an electron from one atom's O 1s, In 3d, Ga 2p or Zn 2p shell and out of the cell, while the valence electrons relax, without spin, and the atoms and the other core electrons are held. That cost less the 1s level's depth is set against its mean over eight O, or two atoms of that metal, drawn at random from the perfect cell, and the difference is added to the initial-state shift. A defect's cell is aligned with the perfect one on the levels of the half of the atoms that lie furthest from the defect. The atoms described are any hydroxyl's O, the nearest metal to any H on metal and, where electrons are trapped, the nearby metal or pair of metals whose spheres gain most s electrons in r²SCAN. Beside an H, those must also match the metals that hold the electrons in our DFT code. If that leaves no O or no metal, the most changed one is added, which is that within 4 Å whose 1s level the defect moves most, up or down. In, Ga and Zn count as bonded to O within 2.65, 2.35 and 2.5 Å, and to H within 2.45, 2.2 and 2.25, and H to O within 1.3.", "film's_making": "The film is modelled by 8 cubic, periodic and stoichiometric cells of 162 atoms, with no surface and no hydrogen of their own. A learned potential cooled each from a melt, at 10 K/ps from 1,900 to 700 K, at no pressure. r²SCAN relaxed the cells to zero pressure, though a cube keeps a shear stress of about 1 GPa, and aged them: it put a vacancy (neutral, and +2) or a proton at each O, or a hydride beside each metal atom, relaxed, undid that and relaxed again, and kept any form that was over 0.04 eV lower with no O–O or metal–metal bond. A wider search can still find lower ones. A sputtered or ALD film isn't made so, and its structure may differ.", "known_errors": "An initial-state shift can have the wrong sign beside a defect: in our first 450 or so defects, r²SCAN's hole added 0.4 to 1.0 eV at a hydroxyl, and took 0.3 to 1.0 eV from a metal with trapped electrons, 0.2 ± 0.1 from a hydride's metal and 0.1 ± 0.2 from an O beside a vacancy. Beside a charged defect that was alone, with no free carriers, the shifts would be roughly 0.2 eV higher for each positive charge and lower for each negative one, which can be 100% of them, and that isn't added. The few drawn atoms leave the zero of the shifts with a hole unsure by about 0.04 eV, or 8% of a shift of 0.5 eV. In five defects' cells, a cutoff of 600 eV or four k-points moved r²SCAN's shifts by at most 0.01 eV, or 2% of their mean size. Between gases, such shifts were within about 5% of those of PySCF with all electrons, though each metal had only two or three gases. No larger cell was tried, and no second code has repeated a film.", "lab_check": "Against hydroxyls' measured O 1s shifts in eight crystalline hydroxides and oxyhydroxides, r²SCAN's were 14% (0.16 eV) off on average, mostly too small, which passes our bar of 25%. LAK's and HSE06's were 12% off. In amorphous InGaZnO₄, ZnGa₂O₄ and ZnAl₂O₄, seven separations of O 1s from a metal's line, less the same in that metal's own oxide, were 92% (0.23 eV) off in r²SCAN, which misses that bar, though the sources themselves scatter by 0.1 to 0.3 eV. The shifts of metal–metal bonds in GaSe and InSe had the right sign and were 33% too small, but are too few for a test. No shift at a vacancy or a hydride was checked.", "series": "XPS shifts: added H atoms in amorphous Ga–Zn oxide (Ga:Zn = 1:1)", "cell": {"name": "cell 5, site 85", "atoms_with_no_defect": "Ga36 Zn36 O90", "side_Å": 12.7, "film's_density_g/cm³": 5.17}, "charge": "−1", "hydrogen_is": "H on metal", "atoms_within_4_Å_of_the_defect_or_described_below,_by_their_numbers_in_this_cell,_xyz_in_Å": "H 162: 0.00 0.00 0.00; Zn 54: -0.44 0.23 -1.60; Zn 39: 1.64 0.54 0.00; O 131: 1.60 -0.61 -1.85; O 137: -0.05 2.24 1.31; Ga 25: -1.75 1.83 0.64; O 123: -1.72 1.80 -1.18; O 90: 1.92 0.32 1.97; O 122: -2.66 0.38 1.26; Ga 28: 1.66 -2.26 -1.06; O 146: -1.62 -0.97 -2.50; O 104: 1.82 -2.42 0.84; O 85: 0.05 -3.10 -0.94; O 103: 2.21 2.09 -1.18; Zn 58: -0.11 -3.28 0.97; O 125: -1.16 -2.27 2.30; Zn 61: -1.91 -0.38 2.84; Ga 14: 2.22 -1.42 2.37; O 91: 0.02 1.78 -3.16; Ga 21: 0.05 1.93 3.12; Zn 50: 1.31 3.43 0.29; O 126: -0.36 0.29 3.78; O 113: 3.87 0.10 -0.26; Ga 34: -3.05 -1.80 -1.74", "about_this_form": ["This form is a minimum in r²SCAN, but not in HSE06. Relaxing it in HSE06 in our DFT code led to another structure, with a move of 0.6 Å. All values here, HSE06's included, are at r²SCAN's structure.", "This form came from a search for H on metal, which usually isn't the lowest at this charge: in r²SCAN a hydroxyl beside a metal–metal bond is often lower."], "atoms": [{"line": "O 1s of atom 137", "is": "the most changed O within 4 Å", "neighbours_(and_how_many_O_each_metal_has)": "Ga at 1.85 Å (4 O), Ga at 1.87 Å (4 O), Zn at 2.07 Å (5 O)", "from_the_defect_Å": 2.59, "in_the_perfect_film": "Ga at 1.88 Å (4 O), Ga at 1.88 Å (4 O), Zn at 2.20 Å (6 O), Zn at 2.26 Å (5 O)", "moved_from_there_Å": 0.35, "initial-state_shift_in_r²SCAN_eV": 0.07, "of_which_the_change_from_the_perfect_film_eV": -0.39, "shift_with_the_hole_eV": {"r²SCAN": 0.04, "LAK": 0.05, "HSE06": 0.07}}, {"line": "Zn 2p of atom 54", "is": "the nearest metal to an H on metal", "neighbours": "O at 1.91, 2.07, 2.21 and 2.24 Å; H at 1.68 Å; nearest metal Zn at 2.64 Å", "from_the_defect_Å": 1.68, "in_the_perfect_film": "O at 1.90, 1.91, 1.96 and 2.16 Å; nearest metal Ga at 2.88 Å", "moved_from_there_Å": 0.2, "initial-state_shift_in_r²SCAN_eV": 0.44, "of_which_the_change_from_the_perfect_film_eV": 0.12, "shift_with_the_hole_eV": {"r²SCAN": 0.19, "LAK": 0.21, "HSE06": 0.14}}], "other_atoms_within_4_Å": {"columns": "the atom (and its neighbours), its distance from the defect in Å, its initial-state shift in r²SCAN, and the change in that from the perfect film, in eV", "rows": ["Zn 39 (4 O and 1 H, was 5 O) 1.73 0.70 0.55", "O 131 (GaZn3, was GaZn2) 2.52 -0.01 -0.28", "Ga 25 (4 O) 2.61 -0.28 -0.09", "O 123 (GaZn3) 2.75 -0.09 -0.28", "O 90 (Ga2Zn) 2.77 0.23 0.02", "O 122 (GaZn2) 2.97 -0.10 -0.09", "Ga 28 (4 O) 3.00 0.40 -0.02", "O 146 (GaZn2) 3.13 -0.35 0.02", "O 104 (Ga2Zn2) 3.14 0.45 0.10", "O 85 (Ga2Zn) 3.24 -0.26 0.04", "O 103 (GaZn3) 3.26 0.10 0.24", "Zn 58 (4 O, was 5 O) 3.42 0.43 0.27", "O 125 (GaZn3) 3.43 0.71 0.25", "Zn 61 (4 O) 3.44 -0.08 0.03", "Ga 14 (4 O) 3.54 0.26 0.05", "O 91 (Ga2Zn2) 3.63 0.46 -0.08", "Ga 21 (4 O) 3.68 -0.04 -0.15", "Zn 50 (5 O, was 6 O) 3.68 -0.07 0.10", "O 126 (Ga2Zn) 3.81 -0.09 0.05", "O 113 (GaZn3) 3.88 0.13 -0.12", "Ga 34 (4 O) 3.95 -0.34 0.06"]}, "initial-state_shifts_in_r²SCAN_of_the_cell's_90_O": {"mean_change_from_the_perfect_film_of_the_13_within_4_Å_eV": -0.04, "greatest_eV": {"here": 0.78, "at_the_same_sites_in_the_perfect_film": 1.25}, "number_over_+0.8_eV": {"here": 0, "at_the_same_sites_in_the_perfect_film": 1}}, "rough_addition_to_the_shifts_beside_the_defect_if_it_were_alone,_with_no_background_or_free_carriers,_as_a_point_charge_in_the_film's_calculated_static_permittivity_eV": -0.24, "mean_seconds_for_one_hole_on_16_vCPUs,_with_the_last_two_starting_from_r²SCAN's_orbitals": {"the start in PBEsol": 250, "r²SCAN": 286, "LAK": 290, "HSE06": 2471}, "run_times": ["r²SCAN ground state, with core levels and field gradients, in VASP, 2 runs (162 to 163 atoms): 529 to 818 s each on 16 vCPUs (AMD EPYC).", "single points with a core hole in r²SCAN, then LAK, then HSE06, in VASP, 2 runs (163 atoms): 3,234 to 3,362 s each on 16 vCPUs (AMD EPYC, Intel Xeon).", "LAK ground state, with core levels and field gradients, in VASP (163 atoms): 558 s on 16 vCPUs (AMD EPYC).", "HSE06 ground state, with core levels and field gradients, in VASP (163 atoms): 2,490 s on 16 vCPUs (AMD EPYC)."]}